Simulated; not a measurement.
{"formula": "SrY2Au2", "space_group": "P4/mbm", "property": "Mössbauer parameters", "of": {"nucleus": "197Au"}, "method": {"name": "r²SCAN", "program": "dft", "known_error": "Those of linear gold(I) were 11 to 38% too small, and those of square-planar gold(III) up to 1.9 mm/s off, most of all where the measured one is near zero."}, "notes": ["Spin–orbit coupling is left out, which can move the gradients at and beside Au. In our tests it moved some heavy elements' by next to nothing, and Bi's in Bi₂Se₃ by over half.", "The line was fitted to shifts from −1.47 to +2.45 mm/s, so one outside that range may be further off."], "structure": {"cell": {"a": 8.345, "c": 3.89}, "sites": [["Sr", "2a", 0, 0, 0], ["Y", "4h", 0.1516, 0.6516, 0.5], ["Au", "4g", 0.3645, 0.8645, 0]], "relaxed_in": "r²SCAN", "starting_structure": "a calculated one from the Alexandria database"}, "values": {"sites": {"Au": {"isomer_shift_mm_per_s": null, "quadrupole_splitting_mm_per_s": -2.31, "Vzz_1e21_V_per_m2": -21.3, "asymmetry": 0.35, "Vzz_axis": "at right angles to c (towards a neighbouring Au)"}}}, "ground_state": {"method": "r²SCAN", "program": "dft", "energy_above_hull_meV_per_atom": 123, "magnetic_order": "none"}, "notes_on_the_results": {"notes": ["The parameters are for atoms at rest. Velocities are for the γ ray of 77.3 keV. The splitting has the sign of eQVzz, for the ground level's tabulated quadrupole moment Q of +547 mb (Stone, IAEA, INDC(NDS)-0833, 2021).", "At Au the isomer shift comes out as +6.61 mm/s.", "By Löwdin's projections in the DFT code, Au's d orbitals hold 9.59 electrons, and dxy + dx²−y² − (dxz + dyz)/2 − dz² is +0.01, with z along the axis of Vzz. These counts move charge from anions to cations, so they compare only between sites with like neighbours, and to about 0.03 electron. A positive imbalance makes Vzz more positive, but uneven p orbitals, which aren't counted, often outweigh it.", "The isomer shift is against a source in Pt, from the density at the nucleus by a straight line that is fitted to the measured shifts of 12 sites. It misses those by nearly a fifth of their range, so the shift isn't given as a value."]}, "run_times": {"this_property": ["r²SCAN single point with electric field gradients (10 atoms, 1,400 k-points): 2.5 min on 4 vCPUs (Intel Xeon).", "r²SCAN single point with electric field gradients on a coarser k-mesh as a check (10 atoms, 704 k-points): 89 s on 4 vCPUs (Intel Xeon).", "r²SCAN single point (10 atoms, 350 k-points): 41 s on 4 vCPUs (Intel Xeon).", "Together these used 19 vCPU-minutes."]}}